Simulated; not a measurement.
{"formula": "Ti4GeSe8", "space_group": "R-3m", "property": "orbital make-up of the electronic states", "method": {"name": "r²SCAN, with Löwdin's projections of the states", "program": "our DFT code", "known_error": "In our tests on 61 crystals, our DFT code and VASP agreed within 0.05 eV on a centre and 1 point on a share nine times in ten, but another choice of orbitals often changes a share by 10 to 60% of itself, and typically moves a centre by 0.1 eV, or by 0.3 for an early metal's d and 0.7 for a metal's p."}, "notes": ["Our DFT code projects the states on free atoms' orbitals, made orthogonal by Löwdin's method, and our own script averages over energy, so counts and shares are approximate.", "A shell's centre is the mean energy of the middle 80% of its filled states, over all its element's atoms, and its marks are the means around their 10% and 90% points. Its count includes its share of the bonds, so a formally empty shell has one too.", "Energies are from the Fermi level, and states are counted down to −17 eV. A shell may have gaps between its marks, so its centre is a mean and needn't be a level. Weight in a distant band can pull a mark far out, and the centre too.", "Densities of states are of both spins, and are converged to about 5%, except beside narrow peaks and in dips. Those at the Fermi level are averaged over about 0.1 eV, so beside a steep edge they take in its tail.", "The rest of the states lies in shells that aren't named, such as most elements' outer s, or in no orbital, as between the atoms. Most metals' empty p shells aren't projected on, so their neighbours' counts and shares take in part of that weight.", "These states are calculated without spin–orbit coupling, which would split Se 4p.", "The remaining notes are on the crystal's structure and ground state.", "Without a U, r²SCAN can turn an insulating sulfide or selenide with moments into a metal, as r²SCAN did GaV₄S₈ in our tests, though most such metals had no gap in HSE06 either.", "r²SCAN can give a metal moments that are too large, or that the real one lacks, and can choose the wrong order."], "caution": "The crystal's structure or ground state is in some doubt; see the notes after the results.", "values": {"filled_shells": {"Ti 3d": {"electrons_per_atom": 2.7, "centre_eV": -2.96, "lower_mark_eV": null, "upper_mark_eV": -0.4}, "Ge 4s": {"electrons_per_atom": 1.8, "centre_eV": -7.75, "lower_mark_eV": -12.4, "upper_mark_eV": -1.8}, "Ge 4p": {"electrons_per_atom": 1.8, "centre_eV": null, "lower_mark_eV": null, "upper_mark_eV": -3.2}, "Se 4p": {"electrons_per_atom": 4.5, "centre_eV": -3.47, "lower_mark_eV": -5.4, "upper_mark_eV": -1.7}}, "states_at_the_fermi_level_per_eV_per_atom": 0.47, "mean_states_per_eV_per_atom_in_ranges_from_the_fermi_level": {"−1.5 to 0 eV": 0.25, "−0.3 to 0 eV": 0.29, "0 to 0.3 eV": 0.69, "0 to 1.5 eV": 1.05}, "shares_at_the_fermi_level_percent": {"Ti 3d": 83, "Se 4p": 11, "Ge 4p": 2, "the rest": 3}, "states_at_the_fermi_level_per_eV_per_atom_of_its_element": {"Ti 3d": 1.29, "Ge 4s": 0.016, "Ge 4p": 0.11, "Se 4p": 0.085}}, "structure": {"cell": {"a": 7.207, "c": 19.749}, "sites": [["Ti", "3a", 0, 0, 0], ["Ti", "9e", 0.5, 0, 0], ["Ge", "3b", 0, 0, 0.5], ["Se", "6c", 0, 0, 0.2576], ["Se", "18h", 0.1663, 0.8337, 0.078]], "relaxed_in": "r²SCAN", "starting_structure": "a calculated one from the Alexandria database"}, "ground_state": {"method": "r²SCAN", "program": "our DFT code", "energy_above_hull_meV_per_atom": 73, "magnetic_order": "ferromagnetic", "kind_of_order_is_decided_in_this_method": false}, "notes_on_the_results": {"notes": ["Part of Ge 4p lies far down, among the s bands, which pull its lower mark down to −13.8 eV, and can pull its centre too, which comes out at −6.31 eV, so neither is given as a value.", "Part of Ti 3d lies far down, among the s bands, which pull its lower mark down to −7.1 eV, so that isn't given as a value.", "Within 1.5 eV of the Fermi level the density of states, per eV and atom and averaged over about 0.1 eV, is highest (1.62) at +1.20 eV. Within 1.5 eV of the Fermi level it is lowest (0.098) at −0.75 eV.", "The remaining notes are on the crystal's structure and ground state.", "The magnetic order is undecided, since the lowest states are too close to rank with confidence."]}, "run_times": {"this_property": ["Our DFT code, r²SCAN single point with density of states (13 atoms, 6×6×6 k-mesh, 11×11×11 k-mesh for the density of states, spin-polarised): 1.8 min on 16 vCPUs (Intel Xeon)."]}}